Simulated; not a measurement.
{"formula": "CsY(SeO4)2", "space_group": "P-3m1", "property": "point defect", "of": {"defect": "Cl on O's site", "site_is_one_of": [["O", "2d", "1/3", "2/3", 0.0866], ["O", "6i", 0.1773, 0.8227, 0.3408]]}, "method": {"name": "r²SCAN supercell at one k-point, searched from several starting structures in PBEsol, corrected for its size, and set against HSE06's band edges", "program": "VASP 6.6.1, with our DFT code for the band edges and the permittivity, and pydefect 0.10.1 for the correction"}, "notes": ["Charges from +1 to −1 were calculated, in a supercell of 48 atoms whose images lie 10.3 Å apart. There, at one mean-value k-point, away from Γ, VASP relaxed twelve defect structures with PBEsol, and then, with r²SCAN, the best at each charge that the defect held. A relaxation stops, often at its first step in the second functional, once it is predicted to gain under 4 meV more in the first or 8 meV in the second, and that gain is counted. One that runs out of steps may have up to 50 meV left. The size correction (after Kumagai and Oba) uses a static permittivity of 5.4 to 6.9 by axis.", "Only the nearest neighbours are listed, so longer bonds may be left out.", "The remaining notes are on the crystal's structure and ground state.", "The gap in r²SCAN is typically 20 to 30% too narrow, by our tests."], "caution": "Some of these results are doubtful; see the notes after them.", "structure": {"cell": {"a": 5.701, "c": 8.629}, "sites": [["Cs", "1a", 0, 0, 0], ["Y", "1b", 0, 0, 0.5], ["Se", "2d", "1/3", "2/3", 0.2735], ["O", "2d", "1/3", "2/3", 0.0866], ["O", "6i", 0.1773, 0.8227, 0.3408]], "relaxed_in": "r²SCAN", "starting_structure": "a calculated one from the Open Quantum Materials Database"}, "values": {"stable_charges": null, "transition_levels": null, "formation_energy_with_fermi_level_at_valence_band_top_eV": null, "formation_energy_with_fermi_level_in_mid_gap_eV": null}, "ground_state": {"method": "r²SCAN", "program": "our DFT code", "energy_above_hull_meV_per_atom": 9, "magnetic_order": "none"}, "notes_on_the_results": {"notes": ["The band edges are HSE06's, by our DFT code, 6.2 eV apart. Aligned by the mean electrostatic potential, HSE06's valence-band top lies 0.85 eV below r²SCAN's, and its conduction-band bottom 0.44 eV above r²SCAN's, whose gap is 4.86 eV with the supercell's settings. Unless it is said below, a deep level stays put while those edges move, so its depth changes by that edge's shift.", "The defect's levels aren't settled, since the perfect crystal itself gains by the distortion that the defect sets off.", "What follows is what came out all the same, and none of it is settled. Started from the distortion around one of the defect's states, the perfect supercell falls by 0.11 eV in PBEsol, and each state's energy may hold a gain of that kind. As the Fermi level rises through the gap, the defect's charge goes from +1 to 0, then −1. (+1/0) isn't settled: it comes out 1.82 eV above the valence-band top and 4.33 eV below the conduction-band bottom, but would move towards the trapped hole's level by as much as that one is too deep. The crossing (+1/−1) doesn't depend on that, and lies 2.58 eV above the valence-band top. (0/−1) lies 3.34 eV above the valence-band top and 2.82 eV below the conduction-band bottom: its hole traps itself on and around one Cl (one with 3 Cs neighbours). That comes from the closed shell's own orbital, counted from the band edge, which avoids the self-interaction that spreads such a carrier. This level moves with that edge, so HSE06's shift is no part of its depth.", "At a charge of +1, it has 1 Se at 2.14 Å, where O had 1 Se at 1.61 Å, and lies 0.4 Å off the site. At a charge of −1, it has 4 Se at 3.30 to 3.84 Å, 10 O at 3.32 to 3.87 Å and 3 Cs at 3.39 to 3.44 Å, where O had 1 Se at 1.61 Å, 4 O at 2.68 to 3.61 Å and 3 Cs at 3.38 Å, and lies 1.6 Å off the site, and one O atom has moved 0.9 Å away from the defect's site. At a charge of 0 the defect has the trapped hole. 44% of its orbital is on one Cl, with 22% on one Se and 27% in all on three O nearby. The Cl's 3 bonds to Cs, of 3.39 to 3.44 Å, lengthen by between 0.06 and 0.11 Å. The Cl moves 0.61 Å relative to those neighbours. Of the atoms that hold it, one Cl and one Se close from 3.30 to 2.67 Å.", "Formation energy, not settled: 1.12 eV with the Fermi level in mid-gap (−0.71 eV at the valence-band top and −1.70 eV at the conduction-band bottom), with chemical potentials, counted from the elements at 0 K, of −1.20 eV for Cl and −0.41 eV for O, in equilibrium with Cl₂ gas at 1000 K and 1 bar, solid Cs₂SeO₄ from the Materials Project and solid Y₂(SeO₃)₃ (structure by analogy). By these energies the crystal can't form from O₂ at 1000 K and 1 bar (−1.10 eV for O), so the growth that needs the least of that gas is taken, whether or not it is the best. Where the energy is below zero, the defect would form until it had moved the Fermi level.", "At a charge of 0 the defect can capture an electron from the conduction-band bottom, which frees 2.82 eV. Its luminescence isn't settled, since its levels aren't, so these numbers are only for information. The atoms then move, by 5.7 amu^½ Å in mass-weighted distance, and give 1.42 eV to phonons, so the emission peaks at 1.40 eV. Of that relaxation, 0.49 eV is the correction for the cell's size, mostly for the ions' polarisation beyond it. The motion and its forces are only those within the cell. By the forces that set off that motion, the phonons' mean energy is 60 meV, and so the Huang–Rhys factor is 24. That makes the band 0.68 eV wide at half its height in the cold, and 0.76 eV at 300 K. The two states' parabolas cross 0.35 eV up, which is the classical barrier to capture without light. Any error in HSE06's gap passes into these energies.", "At a charge of +1 and 0 at least one starting structure didn't settle, or rearranged the whole cell, and is left out. It didn't settle on every site, so a lower one may have been missed.", "The remaining notes are on the crystal's structure and ground state.", "The crystal lies 9 meV per atom above another structure of this formula, one from Alexandria in space group P-3."], "on_the_method": {"known_error": "Twenty donors' levels were 0.15 eV from measured ones on average, but the seven deeper than 0.1 eV were 0.4 off and the worst 1.4; formation energies were 0.5 eV off for Schottky and Frenkel pairs, nearly all in halides, and a like calculation of neutral oxygen vacancies was 0.8 eV off."}}, "run_times": {"this_property": ["Our DFT code, r²SCAN single point (12 atoms, 48 k-points): 8 s on 4 vCPUs (Intel Xeon).", "Our DFT code, HSE06 single point with band energies (12 atoms, 36 k-points, bands at 2 k-points): 37 s on 16 vCPUs (Intel Xeon).", "Our DFT code, r²SCAN single point with band energies (12 atoms, 100 k-points, bands at 4 k-points): 11 s on 4 vCPUs (Intel Xeon).", "Our DFT code, r²SCAN DFPT Γ-point phonons, permittivity and Born charges with their ground state (12 atoms, 48 k-points, further k-points of its own for the field's response): 26 s on 16 vCPUs (Intel Xeon).", "pydefect, finite-size charge corrections, 15 runs: 2 to 3 s each on 4 vCPUs, summing to 40 s.", "Its runs, timed or not, include those on the perfect crystal, and any on an element, but not those behind its hull of competing phases."]}}